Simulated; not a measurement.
{"formula": "TiMn12", "space_group": "P-4m2", "property": "electric field gradients and quadrupole couplings", "method": {"name": "r²SCAN", "program": "dft", "known_error": "In our tests on 74 crystals, none a known magnet or with a U, 83 quadrupole couplings lay typically 10% from the measured ones, but small ones can be far off, and in four salts with nearly degenerate d orbitals Fe's Mössbauer splittings were mostly 1.6 to 3 times too large."}, "notes": ["The gradients are for atoms at rest. Vzz is the tensor's principal value of largest size. A coupling is the size of eQVzz/h, for the isotope's tabulated quadrupole moment Q (Stone, IAEA, INDC(NDS)-0833, 2021). A site's number counts its element's sites in the structure's order.", "The gradients are those of the magnetic state, whose order, uneven filling of the orbitals or slight distortion can give a site a gradient or an asymmetry that the structure's symmetry forbids. Where it makes a site's atoms differ, the largest is given. An NQR line leaves out the hyperfine field of that order, which would split it.", "The remaining notes are on the crystal's structure and ground state.", "r²SCAN can give a metal moments that are too large, or that the real one lacks, and can choose the wrong order.", "r²SCAN's large moments on Mn made several metals' volumes over 5% too large in our tests."], "caution": "Some of these results are doubtful; see the notes after them.", "values": {"sites": {"Ti": {"Vzz_1e21_V_per_m2": 1.4, "asymmetry": 0.28, "isotope": "49Ti", "quadrupole_coupling_size_MHz": 8.35, "highest_NQR_line_MHz": 1.78}, "Mn1": {"Vzz_1e21_V_per_m2": -2.71, "asymmetry": 0.53, "Vzz_axis": "at 41° to its shortest bond (to Mn)", "isotope": "55Mn", "quadrupole_coupling_size_MHz": 21.6, "highest_NQR_line_MHz": 6.18}, "Mn2": {"Vzz_1e21_V_per_m2": -3.03, "asymmetry": 0.63, "Vzz_axis": "at 29° to its shortest bond (to Mn)", "isotope": "55Mn", "quadrupole_coupling_size_MHz": 24.2, "highest_NQR_line_MHz": 6.8}, "Mn3": {"Vzz_1e21_V_per_m2": 2.8, "asymmetry": 0.35, "Vzz_axis": "at 59° to its shortest bond (to Mn)", "isotope": "55Mn", "quadrupole_coupling_size_MHz": 22.3, "highest_NQR_line_MHz": 6.55}, "Mn4": {"Vzz_1e21_V_per_m2": -3.15, "asymmetry": 0.17, "Vzz_axis": "at right angles to c", "isotope": "55Mn", "quadrupole_coupling_size_MHz": 25.1, "highest_NQR_line_MHz": 7.49}, "Mn5": {"Vzz_1e21_V_per_m2": -3.46, "asymmetry": 0.49, "Vzz_axis": "at right angles to c", "isotope": "55Mn", "quadrupole_coupling_size_MHz": 27.6, "highest_NQR_line_MHz": 7.93}, "Mn6": {"Vzz_1e21_V_per_m2": 3.12, "asymmetry": 0.39, "Vzz_axis": "at 58° to its shortest bond (to Mn)", "isotope": "55Mn", "quadrupole_coupling_size_MHz": 24.9, "highest_NQR_line_MHz": 7.27}}}, "structure": {"cell": {"a": 8.853, "c": 4.954}, "sites": [["Ti", "2g", 0, 0.5, 0.2426], ["Mn", "4h", 0.2464, 0.2464, 0], ["Mn", "4i", 0.2517, 0.2517, 0.5], ["Mn", "4j", 0.1511, 0, 0.715], ["Mn", "4j", 0.2952, 0, 0.2162], ["Mn", "4k", 0.2199, 0.5, 0.7229], ["Mn", "4k", 0.3468, 0.5, 0.217]], "relaxed_in": "r²SCAN", "starting_structure": "a calculated one from the Open Quantum Materials Database"}, "ground_state": {"method": "r²SCAN", "program": "dft", "energy_above_hull_meV_per_atom": 99, "magnetic_order": "ferrimagnetic"}, "notes_on_the_results": {"notes": ["By Löwdin's projections, Mn4's d orbitals hold 5.61 electrons, and dxy + dx²−y² − (dxz + dyz)/2 − dz² is −0.07, with z along the axis of Vzz; Mn5's d orbitals hold 5.60 electrons, and dxy + dx²−y² − (dxz + dyz)/2 − dz² is −0.09, with z along the axis of Vzz; Mn6's d orbitals hold 5.62 electrons, and dxy + dx²−y² − (dxz + dyz)/2 − dz² is +0.01, with z along the axis of Vzz. These counts move charge from anions to cations, so they compare only between sites with like neighbours, and to about 0.03 electron. A positive imbalance makes Vzz more positive, but uneven p orbitals, which aren't counted, often outweigh it.", "At Ti, a coarser mesh of k-points may change the gradient by up to a quarter, or by 0.04 × 10²¹ V/m² where it is small.", "The remaining notes are on the crystal's structure and ground state.", "The crystal's relaxation began in space group I4/mmm with 13 atoms in the primitive cell, and didn't keep that symmetry."]}, "run_times": {"this_property": ["r²SCAN single point with electric field gradients, 2 runs (26 atoms, spin-polarised): 2.1 min (160 k-points) and 3.5 min (252 k-points) on 16 vCPUs (AMD EPYC).", "r²SCAN single point (26 atoms, 250 k-points, spin-polarised): 3.1 min on 16 vCPUs (AMD EPYC).", "Together these used 2.3 vCPU-hours."]}}